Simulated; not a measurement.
{"material": "amorphous SiO₂/largely crystalline HfO₂ with an oxide layer of 75% Sc and 25% Gd", "family": "dipole layers between amorphous silica and largely crystalline hafnia", "design": {"dopant": "Sc", "codopant": "Gd", "share": 25}, "added_cations_1e14_per_cm2": {"Gd": 1.81, "Sc": 5.44}, "method": "Learned potentials made this structure. NEP89 quenched the two films, and PET-MAD relaxed them, and then, with every mass set to 25 u, melted the middle of the stack at 5000 K, held it at 3200 K for 4.5 ps, cooled it to 1400 K in 9 ps and then to 100 K, and relaxed it. r²SCAN in VASP at 420 eV (PAW, Γ point, dipole correction) then relaxed it for up to 12 steps, towards 0.12 eV/Å. Atoms tagged 0 stayed where the potentials put them, and those tagged 2 moved as one body. A threshold shift is the vacuum step of a blank, which is the same stack with a layer of HfO₂, less this stack's. The learned potential is poor for open 4f shells, so it melted Y in place of Gd, and only the DFT relaxation tells the two apart. There Gd is trivalent, with its 4f electrons held in the core, so their levels are left out of the gap. Our DFT code has no PAW file of Eu, Gd or Yb with 4f in the core, so VASP calculated these cells. The undoped ones are our DFT code's.", "check_against_measurements": "This method missed its check: for six elements, differences between mean shifts were 0.32 V off, where 0.25 was allowed and predicting no change gives 0.44. That supports a large change's direction, and not its size. The other quantities are unchecked. Measured with Gd alone, in other stacks: about −0.35 V from a cap of unknown dose, though +0.11 V without the gate's silicon overlayer (Caraveo-Frescas et al., Applied Physics Letters, 2012). Measured with Sc alone, in other stacks: −0.05 V for a whole film of its oxide, with fixed charge taken out (Adachi et al., ECS Transactions 11(4), 157, 2007).", "limits": "There is no silicon channel, gate metal or fixed charge, and the layer was put at the interface by hand. The potentials have no explicit long-range electrostatics. PET-MAD's energies favour large dipoles more than r²SCAN's do, so it probably exaggerates differences between layers. The slab's free faces can set its gap. The melt's height is fixed by an assumed volume for each oxide, which the added thickness mostly repeats.", "note": "This is one small glass. Its step scatters from glass to glass by 0.6 to 1.2 V, depending on the layer, so only the mean of many is a prediction. A state's shares are of its weight inside VASP's PAW spheres, and another division would give other shares.", "zero_of_the_shifts": "The blank only adds HfO₂ to HfO₂, which should shift nothing, yet its vacuum step lies 0.26 ± 0.05 V from that of the stack with no layer, for an unknown cause. So the zero of these shifts is unsure by about that much, and those from the blank were mostly more negative than the measured ones.", "threshold_shift_of_all_cells_V": {"mean": -0.302, "standard_error": 0.073, "cells": 128, "mean_from_the_stack_with_no_layer": -0.037}, "r2SCAN": {"vacuum_step_hafnia_less_silica_eV": -1.455, "slab_gap_eV": 3.897, "highest_filled_state_shares": {"O": 0.86, "Si": 0.0, "Hf": 0.07, "Sc": 0.01, "Gd": 0.06}, "lowest_empty_state_shares": {"O": 0.08, "Si": 0.0, "Hf": 0.13, "Sc": 0.78, "Gd": 0.02}, "threshold_shift_V": -0.046, "largest_force_left_eV_per_angstrom": 0.384, "dopants": {"Gd": {"effective_coordination_number": 5.28, "oxygen_bond_angstrom": 2.319, "share_of_its_oxygens_on_Si": 0.25, "share_of_its_oxygens_on_Hf": 0.92}, "Sc": {"effective_coordination_number": 4.85, "oxygen_bond_angstrom": 2.079, "share_of_its_oxygens_on_Si": 0.39, "share_of_its_oxygens_on_Hf": 0.75}}, "Si_O_Si_bridges": 41, "oxygens_on_one_Si": 14, "O_O_bonds": 0}, "structure_from_the_learned_potentials": {"cell_angstrom": [10.5, 10.5, 29.0], "elements": "O Si O O O O Si O O O Si O O O Si O O Si O Si O Si O O O Si O Si Si O Si Si O O O O Si O O O O O Si O O O O O Si Si Si Si O O O O O O O O Si O O Si Si Si O O Si O Si O O Hf O Hf Hf Hf Hf O Hf O Hf Hf O O Hf O Hf O Hf O Hf O O Hf O O O Hf O Hf O O O O O O O O O O Hf O O O O O O O O O O O Hf Hf Hf O Hf O O Hf O O O O Hf O Hf O Hf O O O Sc O O Sc O Sc O Sc Gd O Sc O O Sc O O O O Gd O", "tags": "01010000100110100100010101110100001000111101111011010101101111101001001111221122122112121211222211111221222112212122211112221221111212111222212111111111111111111111", "positions_angstrom": [[2.121, 7.28, 5.238], [6.204, 8.881, 9.919], [10.264, 1.556, 7.973], [4.606, 5.596, 16.16], [2.691, 8.242, 7.727], [8.355, 8.876, 6.792], [4.831, 10.38, 6.121], [0.05, 10.174, 6.012], [8.258, 1.953, 10.732], [6.27, 8.581, 8.36], [0.687, 0.964, 6.749], [9.694, 0.278, 13.948], [1.498, 2.895, 9.923], [10.127, 7.461, 5.609], [2.115, 7.835, 14.148], [0.096, 8.623, 8.024], [5.405, 4.219, 6.387], [5.516, 4.69, 9.953], [1.073, 3.748, 7.577], [0.381, 2.865, 8.732], [3.674, 9.359, 5.543], [8.328, 3.49, 10.274], [3.021, 3.514, 5.714], [7.07, 7.725, 10.677], [0.8, 4.905, 5.254], [5.966, 6.551, 16.24], [10.295, 6.497, 11.759], [9.16, 5.593, 12.514], [0.868, 6.426, 5.821], [4.04, 4.018, 10.109], [1.425, 3.586, 6.002], [3.498, 0.993, 8.344], [4.831, 1.484, 5.647], [4.603, 10.494, 7.714], [6.97, 10.287, 10.158], [6.742, 6.724, 6.63], [9.913, 8.779, 6.562], [4.023, 2.496, 7.946], [3.403, 0.871, 9.948], [1.993, 5.062, 11.403], [7.297, 0.568, 12.702], [8.671, 4.404, 11.547], [6.857, 8.356, 6.874], [5.792, 5.522, 11.306], [2.156, 7.542, 12.433], [9.56, 3.655, 9.247], [6.873, 3.843, 9.652], [1.055, 6.288, 7.44], [1.342, 6.558, 11.354], [6.535, 6.843, 11.926], [1.317, 7.613, 8.33], [0.575, 10.405, 14.668], [0.813, 2.128, 5.599], [0.26, 10.468, 16.237], [2.126, 0.716, 7.492], [5.612, 1.829, 11.106], [3.115, 2.596, 11.93], [6.137, 9.443, 5.878], [7.84, 6.482, 12.83], [1.499, 7.248, 9.897], [4.078, 1.388, 11.341], [9.749, 5.046, 13.882], [2.18, 6.646, 18.523], [5.452, 5.758, 7.001], [7.039, 1.002, 11.193], [3.242, 7.932, 6.209], [4.287, 6.706, 6.394], [4.704, 8.916, 10.474], [4.372, 2.923, 6.403], [5.309, 5.519, 8.607], [2.626, 3.693, 10.805], [3.353, 8.85, 14.276], [4.314, 1.932, 19.819], [7.95, 5.844, 18.398], [2.483, 3.255, 21.741], [4.233, 4.669, 22.227], [4.193, 5.722, 18.474], [9.294, 2.966, 19.606], [4.233, 9.916, 22.241], [5.988, 5.781, 21.947], [6.098, 8.305, 19.563], [9.482, 3.252, 21.745], [0.733, 4.667, 22.227], [2.561, 8.34, 19.666], [5.838, 9.764, 18.064], [2.483, 0.529, 21.945], [9.339, 8.252, 19.638], [4.232, 8.543, 23.712], [4.075, 0.445, 18.394], [7.729, 3.294, 23.7], [3.731, 1.118, 14.546], [2.817, 4.273, 17.862], [9.484, 2.001, 23.329], [2.482, 8.503, 21.757], [4.23, 3.297, 23.698], [0.734, 9.915, 22.241], [7.977, 2.909, 15.264], [9.171, 4.121, 17.946], [0.735, 3.984, 19.772], [0.632, 5.353, 18.007], [3.876, 3.05, 15.097], [7.735, 4.667, 22.23], [0.733, 6.101, 23.758], [7.75, 9.668, 20.02], [4.234, 0.858, 23.757], [5.98, 3.257, 21.743], [5.981, 8.504, 21.757], [4.319, 7.197, 19.847], [7.586, 1.86, 19.866], [0.734, 0.857, 23.759], [0.736, 3.296, 23.698], [2.208, 1.531, 18.492], [2.484, 7.248, 23.336], [6.0, 1.844, 17.822], [7.739, 6.101, 23.761], [9.483, 0.524, 21.95], [5.985, 0.53, 21.947], [9.857, 6.333, 19.3], [10.369, 8.765, 18.015], [7.759, 4.384, 20.068], [0.761, 9.44, 20.158], [9.484, 5.779, 21.943], [9.481, 8.501, 21.756], [4.233, 6.102, 23.756], [6.01, 3.059, 19.63], [7.732, 9.915, 22.243], [5.984, 2.005, 23.328], [1.803, 0.823, 14.246], [2.63, 3.11, 19.577], [7.503, 6.978, 20.081], [9.638, 1.255, 18.588], [2.484, 2.006, 23.326], [7.824, 10.323, 16.171], [2.482, 5.781, 21.942], [2.634, 9.51, 18.119], [4.229, 9.696, 20.102], [7.938, 1.065, 14.494], [7.734, 0.856, 23.762], [9.485, 7.247, 23.336], [0.734, 8.542, 23.712], [5.985, 7.25, 23.338], [4.201, 4.469, 20.094], [7.729, 8.541, 23.714], [8.021, 7.968, 17.958], [7.642, 0.504, 18.366], [7.232, 5.498, 16.201], [5.476, 7.608, 12.836], [9.328, 4.534, 15.672], [0.814, 4.275, 16.25], [5.817, 9.785, 16.017], [0.736, 8.713, 14.465], [2.681, 4.65, 15.621], [5.951, 3.318, 16.157], [5.776, 6.949, 17.864], [4.037, 8.729, 12.294], [5.867, 1.064, 14.86], [2.167, 6.412, 14.863], [0.775, 0.063, 18.136], [9.75, 6.287, 16.727], [6.218, 7.917, 15.481], [3.991, 0.293, 16.332], [5.953, 4.459, 18.192], [9.326, 8.441, 16.23], [4.067, 0.333, 12.577]]}, "structure_after_r2SCAN": {"cell_angstrom": [10.5, 10.5, 29.0], "elements": "O Si O O O O Si O O O Si O O O Si O O Si O Si O Si O O O Si O Si Si O Si Si O O O O Si O O O O O Si O O O O O Si Si Si Si O O O O O O O O Si O O Si Si Si O O Si O Si O O Hf O Hf Hf Hf Hf O Hf O Hf Hf O O Hf O Hf O Hf O Hf O O Hf O O O Hf O Hf O O O O O O O O O O Hf O O O O O O O O O O O Hf Hf Hf O Hf O O Hf O O O O Hf O Hf O Hf O O O Sc O O Sc O Sc O Sc Gd O Sc O O Sc O O O O Gd O", "tags": "01010000100110100100010101110100001000111101111011010101101111101001001111221122122112121211222211111221222112212122211112221221111212111222212111111111111111111111", "positions_angstrom": [[2.121, 7.28, 5.238], [6.183, 8.867, 9.913], [10.264, 1.556, 7.973], [4.094, 4.556, 16.356], [2.691, 8.242, 7.727], [8.355, 8.876, 6.792], [4.831, 10.38, 6.121], [0.05, 10.174, 6.012], [8.111, 1.912, 10.894], [6.27, 8.581, 8.36], [0.687, 0.964, 6.749], [9.219, -0.783, 14.117], [1.561, 2.784, 9.834], [10.127, 7.461, 5.609], [2.079, 7.273, 14.137], [0.096, 8.623, 8.024], [5.405, 4.219, 6.387], [5.512, 4.739, 9.992], [1.073, 3.748, 7.577], [0.381, 2.865, 8.732], [3.674, 9.359, 5.543], [8.273, 3.419, 10.362], [3.021, 3.514, 5.714], [7.146, 7.814, 10.712], [0.8, 4.905, 5.254], [5.447, 5.532, 16.422], [10.29, 6.286, 11.954], [9.062, 5.465, 12.665], [0.868, 6.426, 5.821], [4.08, 4.003, 10.205], [1.425, 3.586, 6.002], [3.498, 0.993, 8.344], [4.831, 1.484, 5.647], [4.603, 10.494, 7.714], [6.777, 10.352, 10.115], [6.742, 6.724, 6.63], [9.913, 8.779, 6.562], [4.023, 2.496, 7.946], [3.42, 0.811, 9.948], [1.884, 4.933, 11.263], [7.168, 0.283, 12.717], [8.571, 4.358, 11.619], [6.857, 8.356, 6.874], [5.783, 5.665, 11.301], [2.175, 7.252, 12.418], [9.552, 3.554, 9.373], [6.833, 3.823, 9.73], [1.055, 6.288, 7.44], [1.252, 6.41, 11.327], [6.581, 6.946, 11.964], [1.317, 7.613, 8.33], [0.154, 9.489, 14.795], [0.813, 2.128, 5.599], [-0.18, 9.429, 16.357], [2.126, 0.716, 7.492], [5.448, 1.702, 11.407], [2.976, 2.511, 11.932], [6.137, 9.443, 5.878], [7.838, 6.504, 12.891], [1.374, 7.21, 9.916], [3.902, 1.243, 11.452], [9.371, 4.796, 14.077], [1.675, 5.561, 18.64], [5.452, 5.758, 7.001], [6.894, 0.927, 11.294], [3.242, 7.932, 6.209], [4.287, 6.706, 6.394], [4.681, 8.735, 10.47], [4.372, 2.923, 6.403], [5.309, 5.519, 8.607], [2.625, 3.598, 10.766], [3.257, 8.406, 14.364], [3.867, 0.84, 19.838], [7.517, 4.749, 18.511], [1.982, 2.076, 21.85], [3.732, 3.491, 22.336], [3.684, 4.596, 18.636], [8.813, 1.858, 19.721], [3.732, 8.738, 22.35], [5.486, 4.603, 22.056], [5.595, 7.2, 19.657], [8.981, 2.073, 21.854], [0.232, 3.488, 22.336], [2.077, 7.22, 19.782], [5.295, 8.692, 18.15], [1.982, -0.649, 22.054], [8.82, 7.144, 19.756], [3.731, 7.364, 23.822], [3.537, -0.682, 18.526], [7.228, 2.115, 23.809], [3.266, 0.257, 14.676], [2.261, 3.171, 18.067], [8.983, 0.822, 23.438], [1.981, 7.325, 21.866], [3.728, 2.119, 23.807], [0.233, 8.736, 22.35], [7.641, 1.952, 15.362], [8.78, 3.027, 18.046], [0.24, 2.884, 19.942], [0.169, 4.236, 18.154], [3.434, 2.198, 15.13], [7.234, 3.488, 22.34], [0.231, 4.923, 23.867], [7.227, 8.534, 20.147], [3.732, -0.32, 23.866], [5.479, 2.078, 21.852], [5.479, 7.326, 21.866], [3.809, 6.072, 19.98], [7.117, 0.752, 20.031], [0.232, -0.322, 23.868], [0.235, 2.117, 23.807], [1.669, 0.382, 18.74], [1.982, 6.07, 23.446], [5.714, 0.848, 17.911], [7.237, 4.922, 23.87], [8.982, -0.655, 22.059], [5.484, -0.649, 22.056], [9.404, 5.263, 19.421], [9.778, 7.725, 18.114], [7.301, 3.264, 20.166], [0.268, 8.274, 20.268], [8.983, 4.601, 22.052], [8.98, 7.322, 21.865], [3.732, 4.924, 23.866], [5.561, 1.957, 19.724], [7.23, 8.736, 22.352], [5.482, 0.826, 23.437], [1.316, 0.041, 14.438], [2.14, 1.993, 19.716], [7.01, 5.866, 20.17], [9.14, 0.16, 18.717], [1.983, 0.827, 23.436], [7.288, 9.277, 16.261], [1.981, 4.603, 22.051], [2.144, 8.376, 18.21], [3.714, 8.561, 20.229], [7.498, 0.131, 14.611], [7.232, -0.323, 23.872], [8.984, 6.069, 23.446], [0.232, 7.364, 23.822], [5.484, 6.072, 23.447], [3.718, 3.335, 20.234], [7.227, 7.363, 23.823], [7.483, 6.87, 18.072], [7.144, -0.582, 18.471], [6.724, 4.49, 16.324], [5.59, 7.795, 12.895], [8.937, 3.706, 15.666], [0.466, 3.553, 16.208], [5.258, 8.795, 16.03], [0.623, 7.928, 14.469], [2.319, 3.912, 15.501], [5.524, 2.334, 16.262], [5.23, 5.896, 18.018], [3.928, 8.529, 12.232], [5.427, 0.091, 14.89], [2.211, 5.78, 14.686], [0.26, -1.041, 18.277], [9.196, 5.231, 16.948], [5.594, 6.861, 15.588], [3.548, -0.47, 16.521], [5.467, 3.42, 18.339], [8.748, 7.411, 16.3], [3.658, 0.074, 12.57]]}, "run_times": ["melt and quench of 2 cells with the learned potential PET-MAD, 64 runs (164 atoms): 2,049 to 6,253 s each on 4 vCPUs (AMD EPYC, Intel Xeon).", "r²SCAN relaxation in VASP, 128 runs (164 atoms): 1,185 to 4,456 s each on 16 vCPUs (AMD EPYC, Intel Xeon).", "HSE06 single point in VASP, 4 runs (164 atoms): 1,251 to 1,996 s each on 16 vCPUs (AMD EPYC, Intel Xeon)."]}